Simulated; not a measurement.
{"formula": "BaSrMnSe3", "space_group": "Pnma", "property": "phonon spectrum", "method": {"name": "harmonic phonons by finite displacements in r²SCAN+rVV10", "program": "The DFT code for the forces and phonopy 4.13 for the interpolation, with our own scripts for the force constants and sums", "known_error": "In our tests of r²SCAN on magnetic insulators, mostly with a U, the highest optical frequency at Γ, without any longitudinal shift, was typically 1% from the measured one and at worst 35% (17 crystals), and the entropy, which lacks the spins' part, up to 22% too low (4)."}, "notes": ["The force constants are from frozen waves at 8 distinct wavevectors, on a superlattice that is at least 8 Å across.", "Its magnetic state has less symmetry than its space group, as has any distortion that comes with it, which can split modes, and where it makes two kinds of one named point, the softer is listed.", "The LO–TO splitting is from Born charges and ε∞ found by perturbation theory with PBEsol+U, on the crystal as relaxed in PBEsol+U, with a U of 3.9 eV on Mn, so the longitudinal modes and the highest frequency are less sure than the rest.", "On a superlattice under 10 Å across the displacements may be off by 5% or more, since it has few of the long waves on which they rest.", "The sums over the modes are given whether or not the crystal survives to each temperature, and leave out anharmonicity, thermal expansion and the spins' part.", "An instability between the calculated wavevectors could be missed, as could a weak one to a uniform strain.", "The Debye temperature is that of a Debye spectrum with the same mean frequency, and can lie far from the usual one, which rests on the sound waves.", "The dispersion's lines are in the reciprocal axes of the conventional cell, and run from Γ up to the wave that doubles the primitive cell. A point with * is interpolated, which is least sure for the lowest branches, and can make a real mode imaginary. At ζ = 0 the longitudinal modes have their shift for that direction. On a superlattice under 10 Å across, a low mode with * can be off by half or more, as one was in our test of HfVGe. The moments make some equivalent directions unlike. Each line is only one of those, and its indices don't say which.", "Wavevectors q are in the reciprocal axes of the conventional cell.", "The remaining notes are on the crystal's structure and ground state.", "Without a U, the gap in r²SCAN+rVV10 of a compound with moments on an open d shell can be several times too narrow.", "r²SCAN+rVV10 can choose the wrong magnetic order, or give one to a crystal that really has none."], "caution": "The crystal's structure or ground state is in some doubt; see the notes after the results.", "structure": {"cell": {"a": 9.051, "b": 4.428, "c": 17}, "sites": [["Ba", "4c", 0.0784, 0.25, 0.2082], ["Sr", "4c", 0.2514, 0.25, 0.9574], ["Mn", "4c", 0.1254, 0.25, 0.6313], ["Se", "4c", 0.0028, 0.25, 0.4024], ["Se", "4c", 0.1869, 0.25, 0.7764], ["Se", "4c", 0.371, 0.25, 0.563]], "relaxed_in": "r²SCAN+rVV10", "starting_structure": "a calculated one from the Open Quantum Materials Database"}, "values": {"has_imaginary_modes": false, "highest_frequency_cm-1": 236, "optical_frequencies_at_gamma_cm-1": [34, 41, 43, 46, 55, 58, 59, 68, 68, 69, 72, 73, 75, 81, 82, 82, 84, 85, 86, 87, 89, 90, 91, 91, 93, 93, 101, 102, 102, 104, 105, 111, 111, 113, 113, 115, 119, 123, 123, 124, 127, 135, 135, 135, 138, 139, 141, 141, 141, 144, 146, 153, 153, 158, 158, 166, 180, 200, 200, 203, 203, 208, 209, 214, 218, 219, 229, 232, 236], "frequencies_at_zone_boundary_cm-1": {"q = (0, 0, 1/2)": [21, 21, 22, 22, 36, 36, 52, 52, 58, 58, 64, 64, 72, 72, 72, 72, 78, 78, 87, 87, 87, 87, 88, 88, 91, 91, 93, 93, 101, 101, 103, 103, 107, 107, 109, 109, 111, 111, 121, 121, 123, 123, 123, 123, 135, 135, 138, 138, 140, 140, 141, 141, 143, 143, 157, 157, 162, 162, 178, 178, 200, 200, 203, 203, 209, 209, 218, 218, 231, 231, 236, 236], "q = (1/2, 0, 1/2)": [25, 25, 40, 40, 46, 46, 50, 50, 62, 62, 63, 63, 67, 67, 73, 73, 74, 74, 78, 78, 83, 83, 90, 90, 92, 92, 94, 94, 98, 98, 101, 101, 110, 110, 112, 112, 119, 119, 119, 119, 121, 121, 124, 124, 138, 138, 139, 139, 140, 140, 140, 140, 148, 148, 149, 149, 168, 168, 174, 174, 200, 200, 203, 203, 211, 211, 211, 211, 230, 230, 236, 236], "q = (1/2, 0, 0)": [30, 30, 39, 39, 44, 44, 52, 52, 55, 55, 59, 59, 70, 70, 74, 74, 76, 76, 77, 77, 87, 87, 89, 89, 92, 92, 96, 96, 97, 97, 102, 102, 106, 106, 110, 110, 119, 119, 119, 119, 120, 120, 129, 129, 136, 136, 139, 139, 140, 140, 142, 142, 149, 149, 150, 150, 163, 163, 176, 176, 200, 200, 203, 203, 210, 210, 213, 213, 230, 230, 236, 236], "q = (0, 1/2, 1/2)": [53, 53, 61, 61, 67, 67, 69, 69, 71, 71, 74, 74, 79, 79, 80, 80, 80, 80, 90, 90, 92, 92, 96, 96, 99, 99, 101, 101, 104, 104, 106, 106, 108, 108, 114, 114, 115, 115, 121, 121, 128, 128, 132, 132, 133, 133, 138, 138, 146, 146, 149, 149, 150, 150, 150, 150, 176, 176, 178, 178, 196, 196, 198, 198, 203, 203, 211, 211, 217, 217, 219, 219], "q = (0, 1/2, 0)": [54, 54, 62, 62, 65, 65, 69, 69, 71, 71, 76, 76, 77, 77, 79, 79, 82, 82, 89, 89, 92, 92, 96, 96, 100, 100, 102, 102, 102, 102, 104, 104, 110, 110, 114, 114, 116, 116, 121, 121, 128, 128, 132, 132, 135, 135, 136, 136, 146, 146, 149, 149, 150, 150, 151, 151, 176, 176, 178, 178, 196, 196, 198, 198, 203, 203, 211, 211, 217, 217, 219, 219], "q = (1/2, 1/2, 0)": [62, 62, 62, 62, 68, 68, 68, 68, 70, 70, 70, 70, 78, 78, 78, 78, 86, 86, 86, 86, 94, 94, 94, 94, 102, 102, 102, 102, 106, 106, 106, 106, 108, 108, 108, 108, 116, 116, 116, 116, 134, 134, 134, 134, 136, 136, 136, 136, 146, 146, 146, 146, 149, 149, 149, 149, 177, 177, 177, 177, 197, 197, 197, 197, 206, 206, 207, 207, 219, 219, 219, 219], "q = (1/2, 1/2, 1/2)": [62, 62, 62, 62, 67, 67, 67, 67, 70, 70, 70, 70, 80, 80, 80, 80, 85, 85, 85, 85, 93, 93, 93, 93, 103, 103, 103, 103, 105, 105, 105, 105, 108, 108, 108, 108, 116, 116, 116, 116, 134, 134, 134, 134, 136, 136, 136, 136, 147, 147, 147, 147, 149, 149, 149, 149, 177, 177, 177, 177, 197, 197, 197, 197, 206, 206, 207, 207, 219, 219, 219, 219]}, "dispersion_cm-1": {"(ζ, 0, 0)": {"ζ = 0": [0, 0, 0, 34, 41, 43, 46, 55, 58, 59, 67, 68, 69, 72, 73, 75, 81, 82, 82, 84, 85, 86, 87, 90, 91, 91, 93, 93, 94, 101, 102, 104, 105, 105, 111, 111, 113, 115, 119, 122, 123, 123, 124, 127, 135, 135, 138, 139, 141, 141, 141, 144, 146, 153, 153, 155, 158, 158, 166, 185, 200, 200, 203, 203, 209, 209, 214, 218, 229, 232, 233, 236], "ζ = 1/4*": [20, 24, 27, 33, 42, 46, 46, 46, 57, 61, 64, 70, 70, 71, 71, 75, 77, 79, 81, 84, 85, 87, 88, 88, 90, 92, 93, 95, 95, 100, 102, 103, 105, 106, 112, 113, 114, 114, 118, 121, 122, 122, 126, 128, 135, 137, 138, 139, 141, 141, 141, 146, 146, 149, 152, 153, 160, 162, 169, 182, 200, 200, 203, 203, 209, 211, 213, 216, 230, 230, 235, 236], "ζ = 1/2": [30, 30, 39, 39, 44, 44, 52, 52, 55, 55, 59, 59, 70, 70, 74, 74, 76, 76, 77, 77, 87, 87, 89, 89, 92, 92, 96, 96, 97, 97, 102, 102, 106, 106, 110, 110, 119, 119, 119, 119, 120, 120, 129, 129, 136, 136, 139, 139, 140, 140, 142, 142, 149, 149, 150, 150, 163, 163, 176, 176, 200, 200, 203, 203, 210, 210, 213, 213, 230, 230, 236, 236]}, "(0, ζ, 0)": {"ζ = 0": [0, 0, 0, 34, 41, 43, 46, 55, 58, 59, 67, 68, 69, 72, 73, 75, 81, 82, 82, 84, 85, 86, 87, 89, 91, 91, 92, 93, 93, 101, 102, 102, 104, 105, 111, 111, 113, 113, 115, 119, 123, 124, 126, 127, 135, 135, 135, 138, 141, 141, 141, 144, 146, 153, 153, 158, 158, 160, 166, 180, 200, 203, 203, 208, 209, 214, 218, 219, 229, 229, 232, 236], "ζ = 1/4*": [43, 45, 48, 54, 55, 62, 64, 66, 69, 69, 70, 71, 72, 73, 76, 78, 80, 83, 83, 86, 88, 93, 94, 94, 95, 96, 97, 97, 100, 100, 102, 103, 105, 110, 112, 113, 116, 118, 119, 122, 126, 126, 130, 130, 131, 134, 134, 137, 144, 145, 147, 147, 149, 149, 152, 154, 159, 161, 163, 163, 200, 203, 207, 207, 210, 214, 215, 216, 217, 220, 227, 228], "ζ = 1/2": [54, 54, 62, 62, 65, 65, 69, 69, 71, 71, 76, 76, 77, 77, 79, 79, 82, 82, 89, 89, 92, 92, 96, 96, 100, 100, 102, 102, 102, 102, 104, 104, 110, 110, 114, 114, 116, 116, 121, 121, 128, 128, 132, 132, 135, 135, 136, 136, 146, 146, 149, 149, 150, 150, 151, 151, 176, 176, 178, 178, 196, 196, 198, 198, 203, 203, 211, 211, 217, 217, 219, 219]}, "(0, 0, ζ)": {"ζ = 0": [0, 0, 0, 34, 41, 43, 46, 55, 58, 59, 67, 68, 69, 72, 73, 75, 81, 82, 82, 84, 85, 86, 87, 89, 90, 91, 91, 93, 96, 102, 102, 102, 104, 108, 111, 111, 113, 113, 115, 119, 123, 123, 124, 127, 135, 135, 138, 139, 140, 141, 141, 141, 144, 146, 153, 157, 158, 166, 175, 180, 200, 200, 203, 203, 208, 209, 216, 219, 229, 232, 235, 236], "ζ = 1/4*": [11, 11, 19, 30, 32, 48, 50, 51, 57, 60, 64, 69, 69, 71, 72, 74, 80, 80, 85, 85, 86, 86, 89, 89, 90, 92, 93, 94, 95, 100, 102, 105, 105, 107, 110, 111, 111, 113, 117, 120, 123, 123, 124, 126, 135, 135, 138, 139, 140, 141, 141, 141, 143, 144, 155, 158, 159, 165, 176, 179, 200, 200, 203, 203, 209, 209, 216, 219, 230, 232, 235, 236], "ζ = 1/2": [21, 21, 22, 22, 36, 36, 52, 52, 58, 58, 64, 64, 72, 72, 72, 72, 78, 78, 87, 87, 87, 87, 88, 88, 91, 91, 93, 93, 101, 101, 103, 103, 107, 107, 109, 109, 111, 111, 121, 121, 123, 123, 123, 123, 135, 135, 138, 138, 140, 140, 141, 141, 143, 143, 157, 157, 162, 162, 178, 178, 200, 200, 203, 203, 209, 209, 218, 218, 231, 231, 236, 236]}}, "density_of_states": {"bin_width_cm-1": 20, "percent_of_modes": [0, 2, 6, 14, 15, 17, 12, 12, 5, 2, 11, 4]}, "mean_frequency_cm-1": 123, "mean_frequency_by_element_cm-1": {"Ba": 92, "Sr": 103, "Mn": 166, "Se": 126}, "debye_temperature_of_the_mean_frequency_K": 236, "widest_gap_cm-1": 9, "branch_groups": [{"branches": 60, "range_cm-1": [0, 185], "kinetic_energy_percent": {"Se": 52, "Ba": 20, "Sr": 20}}, {"branches": 12, "range_cm-1": [194, 236], "kinetic_energy_percent": {"Mn": 60, "Se": 38}}], "zero_point_energy_meV_per_atom": 22.9, "vibrational_free_energy_meV_per_atom": {"50 K": 22, "100 K": 16, "200 K": -9, "298 K": -46, "600 K": -204, "1000 K": -472}, "vibrational_entropy_J_per_K_mol_atoms": {"50 K": 5.9, "100 K": 16.4, "200 K": 31.3, "298 K": 40.8, "600 K": 57.9, "1000 K": 70.6}, "isochoric_heat_capacity_J_per_K_mol_atoms": {"50 K": 10.9, "100 K": 19.1, "200 K": 23.2, "298 K": 24.1, "600 K": 24.7, "1000 K": 24.9}, "isochoric_specific_heat_at_298_K_J_per_g_K": 0.28, "mean_on_site_force_constant_N_per_m": {"Ba": 76, "Sr": 62, "Mn": 101, "Se": 83}, "rms_displacement_along_one_axis_at_298_K_Å": {"Ba": 0.102, "Sr": 0.115, "Mn": 0.106, "Se": 0.105}, "rms_displacement_along_one_axis_at_0_K_Å": {"Ba": 0.039, "Sr": 0.047, "Mn": 0.048, "Se": 0.045}, "rms_displacement_by_axis_at_298_K_Å": {"Ba": {"a": 0.104, "b": 0.091, "c": 0.11}, "Sr": {"a": 0.135, "b": 0.105, "c": 0.101}, "Mn": {"a": 0.11, "b": 0.1, "c": 0.108}, "Se": {"a": 0.11, "b": 0.1, "c": 0.104}}}, "ground_state": {"method": "r²SCAN+rVV10", "program": "dft", "energy_above_hull_meV_per_atom": 21, "magnetic_order": "antiferromagnetic"}, "notes_on_the_results": {"notes": ["The optical frequencies at Γ are without the shift of the longitudinal modes, which takes none above the highest.", "The zone's boundary is listed only where a wave doubles the cell. The softest mode there has 44% of its kinetic energy on Se, 31% on Ba and 16% on Sr, and moves the atoms mostly along a.", "The forces are those of its calculated antiferromagnetic order at 0 K.", "The remaining notes are on the crystal's structure and ground state.", "Another structure of this formula, one from OQMD in space group Pnma too but with its atoms arranged differently, lies 9 meV per atom below the crystal."]}, "run_times": {"this_property": ["r²SCAN+rVV10 single point, 163 runs (spin-polarised): from 53 s (48 atoms, 24 k-points) to 8.6 min (96 atoms, 12 k-points) on 16 vCPUs, summing to 7.7 h.", "PBEsol+U single point, 2 runs (48 atoms, spin-polarised): 40 s (8 k-points) and 43 s (36 k-points) on 16 vCPUs (Intel Xeon).", "PBEsol+U relaxation (48 atoms, 8 k-points, spin-polarised, 6 steps): 89 s on 16 vCPUs (Intel Xeon).", "PBEsol+U single point with band energies, 2 runs (48 atoms, 36 k-points, spin-polarised): 80 s (bands at 5 k-points) and 97 s (bands at 34 k-points) on 16 vCPUs (AMD EPYC).", "PBEsol+U DFPT permittivity and Born charges with their ground state (48 atoms, 12 k-points, further k-points of its own for the field's response, spin-polarised): 13 min on 16 vCPUs (Intel Xeon).", "phonopy, phonon spectrum and thermal properties from given force constants (24 atoms): 4 s on 4 vCPUs (AMD EPYC).", "phonopy, phonon density of states from given force constants (24 atoms): 2 s on 4 vCPUs (AMD EPYC).", "phonopy, phonon dispersion from given force constants (24 atoms): 2 s on 4 vCPUs (AMD EPYC).", "Together these used 129 vCPU-hours."]}}